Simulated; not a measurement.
{"formula": "Tl3BSe3", "space_group": "P2_1/m", "property": "point defect", "of": {"defect": "F on Se's site", "site": ["Se", "4f", 0.2456, 0.5822, 0.1669]}, "method": {"name": "r²SCAN+rVV10 supercell at one k-point, searched from several starting structures in PBEsol, corrected for its size, and set against HSE06's band edges", "program": "VASP 6.6.1, with our DFT code for the band edges and the permittivity, and pydefect 0.10.1 for the correction"}, "notes": ["Charges from +1 to −1 were calculated, in a supercell of 56 atoms whose images lie 12.2 Å apart. There, at one mean-value k-point, away from Γ, VASP relaxed twelve defect structures with PBEsol, and then, with r²SCAN+rVV10, the best at each charge that the defect held. A relaxation stops, often at its first step in the second functional, once it is predicted to gain under 4 meV more in the first or 8 meV in the second, and that gain is counted. One that runs out of steps may have up to 50 meV left. The size correction (after Kumagai and Oba) uses a static permittivity of 22 to 32 by axis. Of two sites it is on the one that is lowest at a charge of +1, by 0.04 eV in PBEsol. Its other charges were started only there, and on another site its levels may differ.", "F₂ is taken as no richer than at 1000 K and 1 bar, and all else is at 0 K.", "Only the nearest neighbours are listed, so longer bonds may be left out.", "The remaining notes are on the crystal's structure and ground state.", "Without spin–orbit coupling, a narrow gap in r²SCAN+rVV10 of a compound of Sb, Te, Hg or Tl can be too wide as well as too narrow.", "With spin–orbit coupling a gap in r²SCAN+rVV10 is usually too narrow, so it needn't be nearer the real one than the gap without."], "caution": "Some of these results are doubtful; see the notes after them.", "values": {"host_band_gap_eV": 1.23, "stable_charges": [1, 0], "transition_levels": [{"charges": "+1/0", "above_valence_band_eV": 1.23, "below_conduction_band_eV": 0.01, "kind": "shallow donor"}], "formation_energy_with_fermi_level_at_valence_band_top_eV": {"+1": 0.25, "0": 1.48}, "formation_energy_with_fermi_level_in_mid_gap_eV": 0.87, "growth_for_these_energies": {"favours_the_defect": "most", "chemical_potentials_from_elements_at_0_K_eV": {"F": -4.08, "Se": -0.31}, "in_equilibrium_with": ["solid Tl₄B₉Se₉ (structure by analogy)", "solid Tl₂Se (structure by analogy)", "solid TlBF₄ from the Materials Project"]}}, "structure": {"cell": {"a": 5.546, "b": 10.098, "c": 6.832, "beta": 97.01}, "sites": [["Tl", "2e", 0.1921, 0.25, 0.0201], ["Tl", "4f", 0.2679, 0.5571, 0.6672], ["B", "2e", 0.6071, 0.25, 0.7389], ["Se", "2e", 0.3106, 0.25, 0.5519], ["Se", "4f", 0.2456, 0.5822, 0.1669]], "relaxed_in": "r²SCAN+rVV10", "starting_structure": "a measured one from the Crystallography Open Database"}, "ground_state": {"method": "r²SCAN+rVV10", "program": "our DFT code", "energy_above_hull_meV_per_atom": 0, "magnetic_order": "none"}, "notes_on_the_results": {"notes": ["Aligned by the mean electrostatic potential, HSE06's valence-band top lies 0.10 eV below r²SCAN+rVV10's, and its conduction-band bottom 0.09 eV above r²SCAN+rVV10's, whose gap is 1.05 eV with the supercell's settings. These values leave out spin–orbit coupling, which narrows the ground state's gap by 0.14 eV. Unless it is said below, a deep level stays put while those edges move, so its depth changes by that edge's shift.", "The level (+1/0) is shallow: no deeper state of its electron was found by a search that began in PBEsol, and a hydrogen-like model with a calculated band mass of 0.28 free-electron masses binds it by under 0.01 eV.", "At a charge of +1, it has 1 B at 1.36 Å, where Se had 1 B at 1.96 Å, and lies 0.5 Å off the site.", "With the Fermi level at the valence-band top, the formation energy is 3.81 eV at a charge of −1. By these runs that charge is never stable, and in a larger cell the defect may not keep it."], "on_the_method": {"known_error": "Twenty donors' levels were 0.15 eV from measured ones on average, but the seven deeper than 0.1 eV were 0.4 off and the worst 1.4; formation energies were 0.5 eV off for Schottky and Frenkel pairs, nearly all in halides, and a like calculation of neutral oxygen vacancies was 0.8 eV off."}}, "run_times": {"this_property": ["Our DFT code, r²SCAN single point (14 atoms, 24 k-points): 13 s on 4 vCPUs (AMD EPYC).", "Our DFT code, r²SCAN single point (14 atoms, 108 k-points): 11 s on 16 vCPUs (AMD EPYC).", "Our DFT code, r²SCAN single point with band energies, 3 runs (14 atoms, 24 k-points): from 10 s (bands at 57 k-points) to 13 s (bands at 78 k-points) on 16 vCPUs (AMD EPYC), summing to 33 s.", "Our DFT code, HSE06 single point with band energies (14 atoms, 40 k-points, bands at 5 k-points): 4.2 min on 16 vCPUs (AMD EPYC).", "Our DFT code, r²SCAN single point with band energies (14 atoms, 72 k-points, bands at 4 k-points): 17 s on 4 vCPUs (AMD EPYC).", "Our DFT code, r²SCAN DFPT Γ-point phonons, permittivity and Born charges with their ground state (14 atoms, 60 k-points, further k-points of its own for the field's response): 2.7 min on 16 vCPUs (AMD EPYC).", "pydefect, finite-size charge corrections, 12 runs: 2 to 3 s each on 4 vCPUs, summing to 27 s.", "Its runs, timed or not, include those on the perfect crystal, and any on an element, but not those behind its hull of competing phases."]}}